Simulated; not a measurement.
{"formula": "Cd3ZnTe4", "space_group": "P-43m", "property": "phonon-limited carrier mobility", "of": {"carriers": "electrons"}, "method": {"name": "Iterated Boltzmann equation with all phonons and electron–phonon matrix elements in PBEsol at the structure given, dipoles and quadrupoles included, on bands that our own script fitted to HSE06's, with spin–orbit coupling in the bands but not in the permittivities", "program": "ABINIT 10.8.3, and our DFT code for HSE06's bands", "known_error": "It leaves out defects, dopants and two-phonon scattering, and in our tests on ten mobilities it gave 0.7 to 3.2 times the measured value, and typically 1.7 times."}, "notes": ["The mobility is the ordered model's. Order can split the bands' edges, and scattering by disorder is left out, so the disordered alloy's may be several times lower.", "The remaining notes are on the crystal's structure and ground state.", "The gap in r²SCAN+rVV10 is typically 20 to 30% too narrow, by our tests.", "With spin–orbit coupling a gap in r²SCAN+rVV10 is usually too narrow, so it needn't be nearer the real one than the gap without."], "caution": "Some of these results are doubtful; see the notes after them.", "structure": {"cell": {"a": 6.406}, "sites": [["Cd", "3c", 0, 0.5, 0.5], ["Zn", "1a", 0, 0, 0], ["Te", "4e", 0.2393, 0.2393, 0.2393]], "relaxed_in": "r²SCAN+rVV10", "starting_structure": "an ordered model of a disordered alloy, made by putting other elements into a structure from the Materials Project or the Crystallography Open Database and relaxing it with the learned potential PET-OMat"}, "values": {"drift_mobility_300K_cm2_per_V_s": 1400, "weighted_mobility_300K_cm2_per_V_s": 46, "diffusion_coefficient_300K_cm2_per_s": 36, "momentum_relaxation_time_300K_fs": 86, "acoustic_branches_share_of_resistance_to_nearest_5_percent": 0, "conductivity_mass_300K_in_electron_masses": 0.11, "density_of_states_mass_of_all_valleys_300K_in_electron_masses": 0.1, "effective_density_of_states_300K_1e19_per_cm3": 0.084, "modelled_seebeck_coefficient_at_1e18_per_cm3_300K_microvolt_per_K": -200, "modelled_highest_power_factor_300K_microwatt_per_cm_K2": 9.6, "electronic_permittivity": 7.2, "static_permittivity": 10.1, "highest_phonon_energy_meV": 23}, "ground_state": {"method": "r²SCAN+rVV10", "program": "our DFT code", "energy_above_hull_meV_per_atom": 8, "magnetic_order": "none"}, "repeats": [{"of": "full electron–phonon transport", "report": ["The mobility of electrons wasn't repeated, since on this cell the second code, EPW, could outlast the time that a run is given here."]}], "notes_on_the_results": {"notes": ["The electrons lie in one valley at Γ.", "The permittivities are PBEsol's, with its gap widened by 0.96 eV, as much as HSE06 widens it between PBEsol's edges. 1/ε∞ − 1/ε₀, together with the polar phonons' energy, sets how strongly those of long wavelength scatter. At shorter wavelengths the scattering keeps more of PBEsol's own screening.", "The Seebeck coefficient and the power factor are from a model with these carriers alone, in which the conductivity is a power of the energy, fitted to the Boltzmann equation's solution. The power factor is the highest within the doping that the model covers, at about 2 × 10¹⁸ per cm³. The power factor is still rising there, but the model covers no higher doping. The model leaves out scattering by dopants, screening by their carriers, and phonon drag. In our tests on 19 samples of seven crystals, within the doping that it covers, the model gave 0.3 to 1.4 times the measured Seebeck coefficients, and typically 0.8 times. It gave 1.2 to 6 times four measured power factors.", "With PBEsol's own bands (conductivity mass 0.061 mₑ) and electronic permittivity (8.8), the mobility would be about 3.3 times as high. With a third as many wavevectors for the carriers, the mobility is 10% higher, so a finer mesh would probably lower it further.", "PBEsol's direct gap at the edge is only 0.45 eV, so it mixes the valence and conduction states too much, which tends to make the mobility too high."]}, "run_times": {"this_property": ["ABINIT, PBEsol search for band valleys with its ground state (8 atoms, bands with spin–orbit coupling): 52 min on 32 vCPUs (Intel Xeon).", "ABINIT, PBEsol DFPT electron–phonon coupling with its ground state and iterative Boltzmann mobilities (8 atoms, 3×3×3 q-mesh, k-meshes up to 84×84×84 near the band edge, bands with spin–orbit coupling): 5.2 h on 60 vCPUs (AMD EPYC)."]}}